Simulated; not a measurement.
{"formula": "Ba5PuS6", "space_group": "C2/m", "property": "relaxed structure and formation energy", "method": {"name": "r²SCAN+rVV10", "program": "dft", "known_error": "On compounds of Pa to Cm in our tests, with or without rVV10, it missed over 50 measured formation enthalpies by 0.07 to 0.08 eV per atom and 147 volumes by 2.2% on average."}, "notes": ["A learned potential took the relaxation's first steps, and DFT finished it. No distortion of lower symmetry was looked for, except any that an order of spins or orbitals brings, so the crystal may be unstable against one.", "The values with spin–orbit coupling rest on a further run, with no atom moved and the spins started along c. All the others leave it out. With Pa to Cm we haven't tested the coupling's effect on the formation energy against measurement, and it can differ much between functionals and between programs.", "The hull is built from a list of measured and predicted phases of these elements, in the same method. Most of those were relaxed by a learned potential and then loosely by DFT, which in a few left the potential's cell as it was.", "In our tests the cohesive energies of Th to Cm missed by up to 1 eV per atom.", "The density takes Pu's mass number as 244.", "The states at the Fermi level are averaged over about 0.1 eV.", "A label such as Ba1 counts that element's sites, in the structure's order.", "The formation energy is relative to bcc Ba, distorted δ-Pu (not its usual form, antiferromagnetic in r²SCAN+rVV10, unlike the real metal) and orthorhombic S₈.", "Our list of phases has no other structure of this formula, so none was compared.", "A partly filled 5f shell has several states in r²SCAN, and a calculation can end in one that is up to 0.1 eV per atom above the lowest, with another gap and another ranking of the magnetic orders. In our tests, r²SCAN's volumes for metals with moments on plutonium ran from 6% too small to 10% too large.", "The moments on plutonium are the spins alone, without the orbital moment, which opposes the spin and is usually as large or larger. The real moments on plutonium, and their order, may be quite different, and in many such metals they vanish. With five 5f electrons plutonium's real moment is about 1 μB at most, and with six it is zero, so a larger spin here doesn't mean a larger real moment.", "Plutonium has no stable isotope, so this crystal is radioactive.", "DFT can miss strong correlation in the 5f bands of plutonium, so the real states at the Fermi level may be quite different.", "r²SCAN+rVV10 can give a metal moments that are too large, or that the real one lacks, and can choose the wrong order."], "structure": {"cell": {"a": 7.681, "b": 13.288, "c": 7.666, "beta": 109.44}, "sites": [["Ba", "2a", 0, 0, 0], ["Ba", "4g", 0, 0.3306, 0], ["Ba", "4h", 0, 0.1662, 0.5], ["Pu", "2d", 0, 0.5, 0.5], ["S", "4i", 0.2678, 0, 0.7388], ["S", "8j", 0.2354, 0.3439, 0.7372]], "relaxed_in": "r²SCAN+rVV10", "before_relaxation": {"source": "a calculated one from the Alexandria database", "space_group": "C2/m", "cell": {"a": 7.753, "b": 13.412, "c": 7.735, "beta": 109.57}, "sites": [["Ba", "2a", 0, 0, 0], ["Ba", "4g", 0, 0.3319, 0], ["Ba", "4h", 0, 0.1663, 0.5], ["Pu", "2d", 0, 0.5, 0.5], ["S", "4i", 0.2687, 0, 0.737], ["S", "8j", 0.2343, 0.3445, 0.7364]]}}, "values": {"formation_energy_eV_per_atom": -2.349, "energy_above_hull_meV_per_atom": 55, "cohesive_energy_eV_per_atom": 5.12, "band_gap_eV": 0.0, "states_at_fermi_level_per_eV_per_atom": 0.47, "unenhanced_sommerfeld_coefficient_mJ_per_K2_per_mol_of_atoms": 1.11, "density_g_per_cm3": 5.06, "volume_Å3_per_atom": 30.74, "magnetic_order": "antiferromagnetic", "kind_of_order_is_decided_in_this_method": true, "net_moment_μB_per_formula_unit": 0.0, "formation_energy_with_spin_orbit_eV_per_atom": -2.336, "band_gap_with_spin_orbit_eV": 0.0, "states_at_fermi_level_with_spin_orbit_per_eV_per_atom": 0.46, "dimensions_of_bonding": 3, "is_polar": false, "nearest_neighbours_Å": {"Pu–S": 2.95, "Ba–S": 3.13}, "neighbours": {"Ba1": "6 S (4 at 3.13 and 2 at 3.31 Å) [BaS₆ octahedron, angles 83 to 97°]", "Ba2": "6 S (2 at 3.13, 2 at 3.14 and 2 at 3.29 Å) [BaS₆ octahedron, angles 83 to 94°]", "Ba3": "6 S (4 at 3.15 and 2 at 3.16 Å) [BaS₆ octahedron, angles 83 to 93°]", "Pu": "6 S at 2.95 Å [PuS₆ octahedron]", "S1": "1 Pu at 2.95 Å and 5 Ba (2 at 3.14, 2 at 3.15 and 1 at 3.31 Å)", "S2": "1 Pu at 2.95 Å and 5 Ba at 3.13 to 3.29 Å"}, "lowest_mixture_of_other_formulas": [{"formula": "BaS", "space_group": "Fm-3m", "share_of_atoms": 0.833, "formation_energy_eV_per_atom": -2.448, "structure_is_from": "the Materials Project"}, {"formula": "PuS", "space_group": "R-3m", "share_of_atoms": 0.167, "formation_energy_eV_per_atom": -2.178, "structure_is_from": "the Materials Project"}], "energy_above_that_mixture_meV_per_atom": 55}, "notes_on_the_results": {"notes": ["Through their 6 S, Ba1 and Ba2 each share edges with 10 Ba and 2 Pu, and corners with 4 Ba (Ba–S–Ba 173°) and 2 Pu. Through its 6 S, Ba3 shares edges with 9 Ba and 3 Pu, and corners with 6 Ba (Ba–S–Ba 173°). Through its 6 S, Pu shares edges with 12 Ba, and corners with 6 Ba."]}, "run_times": {"relaxation_and_ground_state": ["The learned potential PET-OMat, first guess at the structure, which DFT may not use (12 atoms): 10 s on 4 vCPUs (AMD EPYC).", "r²SCAN+rVV10 single point (12 atoms, 3×3×3 k-mesh, spin-polarised): 2.7 min on 4 vCPUs (Intel Xeon).", "r²SCAN+rVV10 single point, 13 runs (spin-polarised): from 27 s (12 atoms, 150 k-points, light settings) to 10 min (24 atoms, 144 k-points) on 16 vCPUs, summing to 30 min.", "r²SCAN+rVV10 relaxation, 2 runs (spin-polarised, 4 steps): 2.8 min (12 atoms, 5×5×5 k-mesh) and 4.5 min (24 atoms, 48 k-points) on 16 vCPUs (Intel Xeon).", "r²SCAN+rVV10 single point with band energies (24 atoms, 144 k-points, bands at 117 k-points, spin-polarised): 22 min on 16 vCPUs (Intel Xeon).", "r²SCAN+rVV10 single point with density of states (24 atoms, 32 k-points, 256-point k-mesh for the density of states, spin-polarised): 2.4 min on 16 vCPUs (Intel Xeon).", "r²SCAN+rVV10+SOC single point with density of states (24 atoms, 32 k-points, 256-point k-mesh for the density of states): 48 min on 16 vCPUs (Intel Xeon).", "Together these used 29 vCPU-hours."]}}